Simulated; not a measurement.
{"formula": "La3Mg2Co", "space_group": "Cmmm", "property": "plasma frequency and Fermi velocity", "method": {"name": "r²SCAN", "program": "The DFT code and BoltzTraP2 26.3.1", "known_error": "In our tests on 28 metals, its plasma frequencies missed the measured ones by 13% in the median and were mostly too high, most of all in the magnets Fe and FeSn, at 1.7 and 2.6 times the measured."}, "notes": ["BoltzTraP2 interpolated the bands from 1400 irreducible k-points. The sums over the Fermi surface are at 300 K, without spin–orbit coupling. The plasma frequency is Drude's, unscreened. All electrons are taken to have one mean free path λ, which isn't calculated. Correlations that make electrons heavier are left out.", "The remaining notes are on the crystal's structure and ground state.", "r²SCAN puts the magnetic metals Cr, Fe and Co too low in energy beside many of their compounds, so one that has been made can seem unstable, most of all where that element is among its competing phases."], "values": {"plasma_frequency_eV": 3.07, "rms_fermi_velocity_1e5_m_per_s": 3.34, "resistivity_times_mean_free_path_1e-16_ohm_m2": 18.9, "lowest_plasma_frequency_eV": 2.66, "highest_plasma_frequency_eV": 3.66, "resistivity_times_mean_free_path_along_best_axis_1e-16_ohm_m2": 14.0, "resistivity_times_mean_free_path_along_worst_axis_1e-16_ohm_m2": 23.9}, "structure": {"cell": {"a": 5.396, "b": 17.784, "c": 3.63}, "sites": [["La", "2a", 0, 0, 0], ["La", "4j", 0, 0.3784, 0.5], ["Mg", "4i", 0, 0.2045, 0], ["Co", "2b", 0.5, 0, 0]], "relaxed_in": "r²SCAN", "starting_structure": "a calculated one from the Alexandria database"}, "ground_state": {"method": "r²SCAN", "program": "dft", "energy_above_hull_meV_per_atom": 95, "magnetic_order": "none"}, "notes_on_the_results": {"notes": ["The plasma frequency is 3.66 eV along c, 2.80 along b and 2.66 along a, with a root mean square of 3.07. On their own k-mesh, these sums have 0.94 states per eV and atom at the Fermi level.", "The resistivity times λ is 14.0 × 10⁻¹⁶ Ω m² along c, 21.9 along b and 23.9 along a, with a harmonic mean of 18.9."]}, "run_times": {"this_property": ["r²SCAN single point with band energies (6 atoms, 288 k-points, bands at 85 k-points): 19 s on 4 vCPUs (AMD EPYC).", "r²SCAN single point with band energies, 7 runs (6 atoms, 288 k-points): from 9 s (bands at 215 k-points) to 18 s (bands at 700 k-points) on 16 vCPUs (AMD EPYC), summing to 92 s.", "BoltzTraP2, band interpolation and Boltzmann transport, 4 runs (6 atoms, 6 bands): from 3 s (85 irreducible k-points) to 12 s (1,400 irreducible k-points) on 4 vCPUs (AMD EPYC), summing to 24 s.", "Together these used 27 vCPU-minutes."]}}